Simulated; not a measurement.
{"series": "On the fivefold site of the (01-12) face of a trifluoride of corner-sharing octahedra, CCl₄ hands one Cl to a metal atom, and leaves with one of the surface's halogen atoms", "what_changes": "the compound", "about": "These values are gathered from the members' own records, and the series may have further members that aren't given here. A pair of members is compared in the methods that have both. The methods disagree on it if two put it in opposite orders, each by more than any stated margin, and it's otherwise too close to tell if one is within that margin. Signs are counted likewise. A percentage is null where the mean size is within the margin. Agreement between methods doesn't show that they're right.", "quantities": [{"quantity": "the largest rise on the whole way from the reactants to the products, any desorption included, in eV", "methods_and_checks": ["A model of a step in thermal atomic layer etching. Materials and reagents are varied systematically, so this pair needn't be a known or workable etch. A star marks what is bound to the surface. Each gas is the one written molecule, though some would condense or form dimers, as those of Al and Ga do strongly. Plane-wave PAW DFT on slabs in the DFT code, with no zero-point terms. A learned potential proposed the structures, r²SCAN+rVV10 converged them, and any other method is a single point on those. This sort missed our check against the temperatures at which chlorosilanes begin to exchange Cl for F on fluoride powders, which tests only an order. Over 14 cases, the path's highest point over the free reagent in r²SCAN+rVV10 put 16 of 22 like pairs (73%) in the measured order, where the mark was 75% and chance gives 50%. No other reagent or sort of surface was tested. Si(CH₃)₄, which doesn't react, lay above SiCl₄ on 5 of the 5 fluorides that have both values, where the mark was 5 of 6. No single step's measured barrier was found. RPBE has no dispersion term, so can put a state that dispersion binds, as it does a large adsorbed molecule, far too high. The methods' agreement is therefore also counted without it. A search with twice the effort and another seed led DFT to a highest saddle or a product over 0.1 eV lower in 8 of 28 repeated cases (by up to 1.19 eV), and to another sort of outcome in 3. On bare oxides alone, it found a lower one in 4 of 7. "], "members": [{"member": "AlF₃", "note": "F* + CCl₄ → Cl* + CFCl₃. C goes to a terminal F that isn't bonded to that Al atom. On its way CCl₃ is held as a cation, with a Bader charge of +0.8. In r²SCAN+rVV10 this path's own products lie 0.2 eV above the saddle. Once the gas had left, the ligand moved to another atom. Its own record lists a doubt.", "r²SCAN+rVV10": 0.78, "rev-vdW-DF2": 0.69, "RPBE": 1.15}, {"member": "GaF₃", "note": "F* + CCl₄ → Cl* + CFCl₃. C goes to a terminal F that isn't bonded to that Ga atom. On its way CCl₃ is held as a cation, with a Bader charge of +0.9. Once the gas had left, the ligand moved to another atom. Its path's highest saddle is another motion's. In r²SCAN+rVV10 it is the leaving molecule's desorption (with any later settling of the surface), after the exchange, from the most strongly bound state that a separate search found, into which no path was calculated. Along the path alone it's 0.31 eV. Its own record lists a doubt. ", "HSE06-D3(BJ)": 0.43, "rev-vdW-DF2": 0.42, "RPBE": 0.86}]}, {"quantity": "the adsorption energy, in eV", "methods_and_checks": ["A model of a step in thermal atomic layer etching. Materials and reagents are varied systematically, so this pair needn't be a known or workable etch. A star marks what is bound to the surface. Each gas is the one written molecule, though some would condense or form dimers, as those of Al and Ga do strongly. Plane-wave PAW DFT on slabs in the DFT code, with no zero-point terms. A learned potential proposed the structures, r²SCAN+rVV10 converged them, and any other method is a single point on those. This sort missed our check against the temperatures at which chlorosilanes begin to exchange Cl for F on fluoride powders, which tests only an order. Over 14 cases, the path's highest point over the free reagent in r²SCAN+rVV10 put 16 of 22 like pairs (73%) in the measured order, where the mark was 75% and chance gives 50%. No other reagent or sort of surface was tested. Si(CH₃)₄, which doesn't react, lay above SiCl₄ on 5 of the 5 fluorides that have both values, where the mark was 5 of 6. No single step's measured barrier was found. RPBE has no dispersion term, so can put a state that dispersion binds, as it does a large adsorbed molecule, far too high. The methods' agreement is therefore also counted without it. A search with twice the effort and another seed led DFT to a highest saddle or a product over 0.1 eV lower in 8 of 28 repeated cases (by up to 1.19 eV), and to another sort of outcome in 3. On bare oxides alone, it found a lower one in 4 of 7. "], "members": [{"member": "AlF₃", "note": "F* + CCl₄ → Cl* + CFCl₃. Once the gas had left, the ligand moved to another atom. Its own record lists a doubt.", "r²SCAN+rVV10": -0.69, "HSE06-D3(BJ)": -0.56, "rev-vdW-DF2": -0.51, "RPBE": 0.39}, {"member": "GaF₃", "note": "F* + CCl₄ → Cl* + CFCl₃. Once the gas had left, the ligand moved to another atom. Its own record lists a doubt.", "r²SCAN+rVV10": -0.79, "HSE06-D3(BJ)": -0.58, "rev-vdW-DF2": -0.57, "RPBE": 0.41}], "agreement": {"margin": 0.03, "all methods but RPBE": {"on_each_member's_sign": {"agree": 2, "disagree": 0}, "on_each_pair's_order": {"agree": 0, "disagree": 0, "too_close_to_tell": 1}}, "all methods": {"on_each_member's_sign": {"agree": 0, "disagree": 2}, "on_each_pair's_order": {"agree": 0, "disagree": 0, "too_close_to_tell": 1}}, "HSE06-D3(BJ) against r²SCAN+rVV10": {"on_each_member's_sign": {"agree": 2, "disagree": 0}, "on_each_pair's_order": {"agree": 0, "disagree": 0, "too_close_to_tell": 1}, "mean_difference": 0.17, "mean_absolute_difference_as_percent_of_the_mean_size": 23.0, "mean_absolute_difference_in_changes_between_members_as_percent_of_their_mean_size": 80.0}, "rev-vdW-DF2 against r²SCAN+rVV10": {"on_each_member's_sign": {"agree": 2, "disagree": 0}, "on_each_pair's_order": {"agree": 1, "disagree": 0}, "mean_difference": 0.2, "mean_absolute_difference_as_percent_of_the_mean_size": 27.0, "mean_absolute_difference_in_changes_between_members_as_percent_of_their_mean_size": 40.0}, "RPBE against r²SCAN+rVV10": {"on_each_member's_sign": {"agree": 0, "disagree": 2}, "on_each_pair's_order": {"agree": 0, "disagree": 0, "too_close_to_tell": 1}, "mean_difference": 1.14, "mean_absolute_difference_as_percent_of_the_mean_size": 154.1, "mean_absolute_difference_in_changes_between_members_as_percent_of_their_mean_size": 120.0}}}, {"quantity": "the reaction energy, in eV", "methods_and_checks": ["A model of a step in thermal atomic layer etching. Materials and reagents are varied systematically, so this pair needn't be a known or workable etch. A star marks what is bound to the surface. Each gas is the one written molecule, though some would condense or form dimers, as those of Al and Ga do strongly. Plane-wave PAW DFT on slabs in the DFT code, with no zero-point terms. A learned potential proposed the structures, r²SCAN+rVV10 converged them, and any other method is a single point on those. This sort missed our check against the temperatures at which chlorosilanes begin to exchange Cl for F on fluoride powders, which tests only an order. Over 14 cases, the path's highest point over the free reagent in r²SCAN+rVV10 put 16 of 22 like pairs (73%) in the measured order, where the mark was 75% and chance gives 50%. No other reagent or sort of surface was tested. Si(CH₃)₄, which doesn't react, lay above SiCl₄ on 5 of the 5 fluorides that have both values, where the mark was 5 of 6. No single step's measured barrier was found. RPBE has no dispersion term, so can put a state that dispersion binds, as it does a large adsorbed molecule, far too high. The methods' agreement is therefore also counted without it. A search with twice the effort and another seed led DFT to a highest saddle or a product over 0.1 eV lower in 8 of 28 repeated cases (by up to 1.19 eV), and to another sort of outcome in 3. On bare oxides alone, it found a lower one in 4 of 7. "], "members": [{"member": "AlF₃", "note": "F* + CCl₄ → Cl* + CFCl₃. Once the gas had left, the ligand moved to another atom. A first search with the ligand held on the reacting atom put it 0.6 eV higher in r²SCAN+rVV10. Its own record lists a doubt.", "r²SCAN+rVV10": 0.09, "HSE06-D3(BJ)": 0.07, "rev-vdW-DF2": 0.18, "RPBE": 0.2}, {"member": "GaF₃", "note": "F* + CCl₄ → Cl* + CFCl₃. Once the gas had left, the ligand moved to another atom. A first search with the ligand held on the reacting atom put it 0.2 eV higher in r²SCAN+rVV10. Its own record lists a doubt.", "r²SCAN+rVV10": -0.47, "HSE06-D3(BJ)": -0.5, "rev-vdW-DF2": -0.4, "RPBE": -0.34}], "agreement": {"margin": 0.03, "all methods but RPBE": {"on_each_member's_sign": {"agree": 2, "disagree": 0}, "on_each_pair's_order": {"agree": 1, "disagree": 0}}, "all methods": {"on_each_member's_sign": {"agree": 2, "disagree": 0}, "on_each_pair's_order": {"agree": 1, "disagree": 0}}, "HSE06-D3(BJ) against r²SCAN+rVV10": {"on_each_member's_sign": {"agree": 2, "disagree": 0}, "on_each_pair's_order": {"agree": 1, "disagree": 0}, "mean_difference": -0.025, "mean_absolute_difference_as_percent_of_the_mean_size": 8.9, "mean_absolute_difference_in_changes_between_members_as_percent_of_their_mean_size": 1.8}, "rev-vdW-DF2 against r²SCAN+rVV10": {"on_each_member's_sign": {"agree": 2, "disagree": 0}, "on_each_pair's_order": {"agree": 1, "disagree": 0}, "mean_difference": 0.08, "mean_absolute_difference_as_percent_of_the_mean_size": 28.6, "mean_absolute_difference_in_changes_between_members_as_percent_of_their_mean_size": 3.6}, "RPBE against r²SCAN+rVV10": {"on_each_member's_sign": {"agree": 2, "disagree": 0}, "on_each_pair's_order": {"agree": 1, "disagree": 0}, "mean_difference": 0.12, "mean_absolute_difference_as_percent_of_the_mean_size": 42.9, "mean_absolute_difference_in_changes_between_members_as_percent_of_their_mean_size": 3.6}}}]}